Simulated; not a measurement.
{"formula": "NdCuGe2", "space_group": "Cmcm", "property": "orbital make-up of the electronic states", "method": {"name": "r²SCAN, with Löwdin's projections of the states", "program": "our DFT code", "known_error": "In our tests on 61 crystals, our DFT code and VASP agreed within 0.05 eV on a centre and 1 point on a share nine times in ten, but another choice of orbitals often changes a share by 10 to 60% of itself, and typically moves a centre by 0.1 eV, or by 0.3 for an early metal's d and 0.7 for a metal's p."}, "notes": ["Our DFT code projects the states on free atoms' orbitals, made orthogonal by Löwdin's method, and our own script averages over energy, so counts and shares are approximate.", "A shell's centre is the mean energy of the middle 80% of its filled states, over all its element's atoms, and its marks are the means around their 10% and 90% points. Its count includes its share of the bonds, so a formally empty shell has one too.", "Energies are from the Fermi level, and states are counted down to −12 eV, or −17 for Nd 5d, Ge 4s and Ge 4p. A shell may have gaps between its marks, so its centre is a mean and needn't be a level. Weight in a distant band can pull a mark far out, and the centre too.", "Densities of states are of both spins, and are converged to about 5%, except beside narrow peaks and in dips. Those at the Fermi level are averaged over about 0.1 eV, so beside a steep edge they take in its tail.", "The rest of the states lies in shells that aren't named, such as most elements' outer s, or in no orbital, as between the atoms. Most metals' empty p shells aren't projected on, so their neighbours' counts and shares take in part of that weight.", "The d shell of Nd is wide enough to take in part of the neighbours' states, so its weight in the filled states and at the Fermi level can be too high.", "The remaining notes are on the crystal's structure and ground state.", "Nd is calculated as trivalent, with its 4f electrons held in the core, so their moment and levels are left out. Its PAW file is pslibrary's, regenerated with an added f projector that was set by agreement with VASP."], "values": {"filled_shells": {"Nd 5d": {"electrons_per_atom": 2.3, "centre_eV": -2.77, "lower_mark_eV": -8.3, "upper_mark_eV": -0.6}, "Cu 3d": {"electrons_per_atom": 9.7, "centre_eV": -3.9, "lower_mark_eV": -4.7, "upper_mark_eV": -2.7}, "Ge 4s": {"electrons_per_atom": 1.4, "centre_eV": -9.05, "lower_mark_eV": -11.4, "upper_mark_eV": -3.4}, "Ge 4p": {"electrons_per_atom": 2.9, "centre_eV": -3.49, "lower_mark_eV": -7.4, "upper_mark_eV": -1.1}}, "states_at_the_fermi_level_per_eV_per_atom": 0.21, "mean_states_per_eV_per_atom_in_ranges_from_the_fermi_level": {"−1.5 to 0 eV": 0.35, "−0.3 to 0 eV": 0.22, "0 to 0.3 eV": 0.2, "0 to 1.5 eV": 0.34}, "shares_at_the_fermi_level_percent": {"Nd 5d": 40, "Ge 4p": 36, "Ge 4s": 11, "Cu 3d": 7, "the rest": 7}, "states_at_the_fermi_level_per_eV_per_atom_of_its_element": {"Nd 5d": 0.33, "Cu 3d": 0.057, "Ge 4s": 0.044, "Ge 4p": 0.15}}, "structure": {"cell": {"a": 4.266, "b": 17.233, "c": 4.193}, "sites": [["Nd", "4c", 0, 0.1042, 0.25], ["Cu", "4c", 0, 0.324, 0.25], ["Ge", "4c", 0, 0.4609, 0.25], ["Ge", "4c", 0, 0.7509, 0.25]], "relaxed_in": "r²SCAN", "starting_structure": "a calculated one from the Materials Project"}, "ground_state": {"method": "r²SCAN", "program": "our DFT code", "energy_above_hull_meV_per_atom": 7, "magnetic_order_without_4f_moments": "none"}, "notes_on_the_results": {"notes": ["Within 1.5 eV of the Fermi level the density of states, per eV and atom and averaged over about 0.1 eV, is highest (0.56) at the upper end of that range. Within 1.5 eV of the Fermi level it is lowest (0.17) at +0.05 eV."]}, "run_times": {"this_property": ["Our DFT code, r²SCAN single point with density of states (8 atoms, 9×9×9 k-mesh, 16×16×16 k-mesh for the density of states): 32 s on 16 vCPUs (AMD EPYC)."]}}